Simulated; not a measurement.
{"formula": "CsIrTeO6", "space_group": "Imma", "property": "electric field gradients and quadrupole couplings", "method": {"name": "r²SCAN", "program": "dft", "known_error": "These runs use the DFT code's usual PAW data, as the ground state did."}, "notes": ["The gradients are for atoms at rest. Vzz is the tensor's principal value of largest size. A coupling is the size of eQVzz/h, for the isotope's tabulated quadrupole moment Q (Stone, IAEA, INDC(NDS)-0833, 2021). A site's number counts its element's sites in the structure's order.", "Spin–orbit coupling is left out, which can move the gradients at and beside Ir and Te. In our tests it moved some heavy elements' by next to nothing, and Bi's in Bi₂Se₃ by over half.", "The gradients are those of the magnetic state, whose order, uneven filling of the orbitals or slight distortion can give a site a gradient or an asymmetry that the structure's symmetry forbids. Where it makes a site's atoms differ, the largest is given. An NQR line leaves out the hyperfine field of that order, which would split it.", "The gradient at Ir depends on how its open d shell is filled, which spin–orbit coupling, left out here, can change. In our tests on four salts of Fe with nearly degenerate d orbitals, the splittings were mostly 1.6 to 3 times too large.", "The remaining notes are on the crystal's structure and ground state.", "The magnetic orders were compared without spin–orbit coupling, which is strong on Ir, and can change which is lowest.", "r²SCAN can choose the wrong magnetic order, or give one to a crystal that really has none."], "caution": "The crystal's structure or ground state is in some doubt; see the notes after the results.", "values": {"sites": {"Cs": {"Vzz_1e21_V_per_m2": 1.94, "asymmetry": 0.76, "isotope": "133Cs", "quadrupole_coupling_size_MHz": 0.161, "highest_NQR_line_MHz": 0.032}, "Ir": {"Vzz_1e21_V_per_m2": -31.4, "asymmetry": 0.36, "Vzz_axis": "at 50° to its shortest bond (to O)", "isotope": "191Ir", "quadrupole_coupling_size_MHz": 620, "highest_NQR_line_MHz": 317}, "Te": {"Vzz_1e21_V_per_m2": 11.9, "asymmetry": 0.56}, "O1": {"Vzz_1e21_V_per_m2": 7.92, "asymmetry": 0.76, "isotope": "17O", "quadrupole_coupling_size_MHz": 4.91, "highest_NQR_line_MHz": 1.35}, "O2": {"Vzz_1e21_V_per_m2": 14.7, "asymmetry": 0.4, "isotope": "17O", "quadrupole_coupling_size_MHz": 9.11, "highest_NQR_line_MHz": 2.65}, "O3": {"Vzz_1e21_V_per_m2": 13.2, "asymmetry": 0.39, "isotope": "17O", "quadrupole_coupling_size_MHz": 8.19, "highest_NQR_line_MHz": 2.39}}}, "structure": {"cell": {"a": 7.121, "b": 7.274, "c": 10.141}, "sites": [["Cs", "4e", 0, 0.25, 0.6238], ["Ir", "4c", 0.25, 0.25, 0.25], ["Te", "4a", 0, 0, 0], ["O", "4e", 0, 0.25, 0.3165], ["O", "4e", 0, 0.25, 0.9309], ["O", "16j", 0.1975, 0.0496, 0.1244]], "relaxed_in": "r²SCAN", "starting_structure": "a calculated one from the Alexandria database"}, "ground_state": {"method": "r²SCAN", "program": "dft", "energy_above_hull_meV_per_atom": 3, "magnetic_order": "antiferromagnetic"}, "notes_on_the_results": {"notes": ["By Löwdin's projections in the DFT code, Ir's d orbitals hold 6.71 electrons, and dxy + dx²−y² − (dxz + dyz)/2 − dz² is −0.38, with z along the axis of Vzz. These counts move charge from anions to cations, so they compare only between sites with like neighbours, and to about 0.03 electron. A positive imbalance makes Vzz more positive, but uneven p orbitals, which aren't counted, often outweigh it.", "The gradient at Ir is less sure than the known error says.", "The remaining notes are on the crystal's structure and ground state.", "The ground state's band edges weren't searched for again with spin–orbit coupling, so its gap with that may be too wide.", "Without a U, the gap in r²SCAN of a compound with moments on an open d shell can be several times too narrow.", "By the formula's charges, its Ir has four 5d electrons, and in an octahedron spin–orbit coupling usually leaves such an ion with no moment (J = 0). So the real crystal may well have no moments on Ir, and no order of them. In our tests K₂OsBr₆ and Ba₂YIrO₆ kept their moments even with the coupling, though both are really non-magnetic (Warzanowski et al., doi:10.1103/PhysRevB.108.125120, 2023; and Hammerath et al., arXiv:1707.06027, 2017)."]}, "run_times": {"this_property": ["r²SCAN single point with electric field gradients (36 atoms, 72 k-points, spin-polarised): 3.3 min on 4 vCPUs (Intel Xeon).", "r²SCAN single point (36 atoms, 72 k-points, spin-polarised): 2.0 min on 16 vCPUs (Intel Xeon).", "Together these used 46 vCPU-minutes."]}}